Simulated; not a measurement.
{"formula": "C10H9NO3", "space_group": "P-1", "property": "electric field gradients and quadrupole couplings", "method": {"name": "r²SCAN+rVV10", "program": "dft", "known_error": "In our tests on 74 crystals, 83 quadrupole couplings of various elements lay typically 10% from the measured ones, and within 25% four times in five, though small ones can be far off."}, "notes": ["The gradients are for atoms at rest. Vzz is the tensor's principal value of largest size. A coupling is the size of eQVzz/h, for the isotope's tabulated quadrupole moment Q (Stone, IAEA, INDC(NDS)-0833, 2021). A site's number counts its element's sites in the structure's order.", "Our tests had no ²H, and no ¹⁴N in a molecule. Where water or a CH₃, NH₃ or NH₄ group turns, a measured coupling is an average, and can be far smaller.", "The remaining notes are on the crystal's structure and ground state.", "In a crystal of molecules, the gap in r²SCAN+rVV10 was typically 35 to 45% narrower than by G₀W₀ in our tests."], "caution": "Some of these results are doubtful; see the notes after them.", "structure": {"cell": {"a": 5.9, "b": 7.273, "c": 10.082, "alpha": 96.87, "beta": 95.84, "gamma": 101.8}, "sites": [["C", "2i", 0.0456, 0.0142, 0.2949], ["C", "2i", 0.1093, 0.3188, 0.7592], ["C", "2i", 0.0696, 0.838, 0.2369], ["C", "2i", 0.1285, 0.7649, 0.5915], ["C", "2i", 0.1548, 0.9657, 0.648], ["C", "2i", 0.2117, 0.2063, 0.315], ["C", "2i", 0.307, 0.2985, 0.6986], ["C", "2i", 0.2815, 0.2635, 0.1818], ["C", "2i", 0.3333, 0.1208, 0.6432], ["C", "2i", 0.4436, 0.764, 0.9696], ["H", "2i", 0.09, 0.4577, 0.802], ["H", "2i", 0.1534, 0.465, 0.4261], ["H", "2i", 0.2248, 0.82, 0.1926], ["H", "2i", 0.2827, 0.8151, 0.968], ["H", "2i", 0.373, 0.2064, 0.3798], ["H", "2i", 0.4065, 0.6121, 0.9742], ["H", "2i", 0.4409, 0.4229, 0.6931], ["H", "2i", 0.4287, 0.1618, 0.9452], ["H", "2i", 0.4865, 0.1062, 0.5956], ["O", "2i", 0.1834, 0.3531, 0.1106], ["O", "2i", 0.2655, 0.6936, 0.5278], ["O", "2i", 0.4698, 0.1975, 0.1553], ["N", "2i", 0.0794, 0.329, 0.3799]], "relaxed_in": "r²SCAN+rVV10", "starting_structure": "a measured one from the Crystallography Open Database"}, "values": {"sites": {"C1": {"Vzz_1e21_V_per_m2": 2.54, "asymmetry": 0.83}, "C2": {"Vzz_1e21_V_per_m2": 3.44, "asymmetry": 0.1}, "C3": {"Vzz_1e21_V_per_m2": 2.73, "asymmetry": 0.12}, "C4": {"Vzz_1e21_V_per_m2": 3.42, "asymmetry": 0.48}, "C5": {"Vzz_1e21_V_per_m2": 2.29, "asymmetry": 0.46}, "C6": {"Vzz_1e21_V_per_m2": 2.33, "asymmetry": 0.68}, "C7": {"Vzz_1e21_V_per_m2": 2.87, "asymmetry": 0.12}, "C8": {"Vzz_1e21_V_per_m2": 3.39, "asymmetry": 0.99}, "C9": {"Vzz_1e21_V_per_m2": 3.19, "asymmetry": 0.08}, "C10": {"Vzz_1e21_V_per_m2": 5.1, "asymmetry": 0.04}, "H1": {"Vzz_1e21_V_per_m2": 2.81, "asymmetry": 0.05, "isotope": "2H", "quadrupole_coupling_size_MHz": 0.194, "highest_NQR_line_MHz": 0.148}, "H2": {"Vzz_1e21_V_per_m2": 2.78, "asymmetry": 0.21, "isotope": "2H", "quadrupole_coupling_size_MHz": 0.192, "highest_NQR_line_MHz": 0.154}, "H3": {"Vzz_1e21_V_per_m2": 2.91, "asymmetry": 0.05, "isotope": "2H", "quadrupole_coupling_size_MHz": 0.201, "highest_NQR_line_MHz": 0.153}, "H4": {"Vzz_1e21_V_per_m2": 2.77, "asymmetry": 0.1, "isotope": "2H", "quadrupole_coupling_size_MHz": 0.191, "highest_NQR_line_MHz": 0.148}, "H5": {"Vzz_1e21_V_per_m2": 2.43, "asymmetry": 0.05, "isotope": "2H", "quadrupole_coupling_size_MHz": 0.168, "highest_NQR_line_MHz": 0.128}, "H6": {"Vzz_1e21_V_per_m2": 2.72, "asymmetry": 0.09, "isotope": "2H", "quadrupole_coupling_size_MHz": 0.188, "highest_NQR_line_MHz": 0.145}, "H7": {"Vzz_1e21_V_per_m2": 2.96, "asymmetry": 0.06, "isotope": "2H", "quadrupole_coupling_size_MHz": 0.205, "highest_NQR_line_MHz": 0.157}, "H8": {"Vzz_1e21_V_per_m2": 2.73, "asymmetry": 0.1, "isotope": "2H", "quadrupole_coupling_size_MHz": 0.188, "highest_NQR_line_MHz": 0.146}, "H9": {"Vzz_1e21_V_per_m2": 2.82, "asymmetry": 0.04, "isotope": "2H", "quadrupole_coupling_size_MHz": 0.195, "highest_NQR_line_MHz": 0.148}, "O1": {"Vzz_1e21_V_per_m2": -14.7, "asymmetry": 0.07, "isotope": "17O", "quadrupole_coupling_size_MHz": 9.1, "highest_NQR_line_MHz": 2.73}, "O2": {"Vzz_1e21_V_per_m2": -12.9, "asymmetry": 0.56, "isotope": "17O", "quadrupole_coupling_size_MHz": 7.96, "highest_NQR_line_MHz": 2.26}, "O3": {"Vzz_1e21_V_per_m2": 15.4, "asymmetry": 0.34, "isotope": "17O", "quadrupole_coupling_size_MHz": 9.54, "highest_NQR_line_MHz": 2.8}, "N": {"Vzz_1e21_V_per_m2": -7.43, "asymmetry": 0.43, "Vzz_axis": "at 84° to the line to its nearest atom, an H", "isotope": "14N", "quadrupole_coupling_size_MHz": 3.67, "highest_NQR_line_MHz": 3.15}}}, "ground_state": {"method": "r²SCAN+rVV10", "program": "dft", "energy_above_hull_meV_per_atom": 195, "magnetic_order": "none"}, "notes_on_the_results": {"notes": ["By Löwdin's projections, N's p orbital along the axis of Vzz holds 1.60 electrons, and the two across it 1.23 each on average. These counts move charge from anions to cations, so they compare only between sites with like neighbours, and to about 0.03 electron. In our tests such counts followed large changes of a gradient, but not always those of about 10%.", "Where the asymmetry is near 1, Vzz's sign and axis say little.", "The remaining notes are on the crystal's structure and ground state.", "Its volume ends 7% smaller than in the measured structure from which it began. The calculation leaves out thermal and zero-point expansion."]}, "run_times": {"this_property": ["r²SCAN+rVV10 single point with electric field gradients (46 atoms, 105 k-points): 21 s on 16 vCPUs (Intel Xeon).", "r²SCAN+rVV10 single point (46 atoms, 105 k-points): 35 s on 16 vCPUs (Intel Xeon).", "Together these used 15 vCPU-minutes."]}}